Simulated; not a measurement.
{"formula": "LaAg2Sn2", "space_group": "P2_1/m", "property": "orbital make-up of the electronic states", "method": {"name": "r²SCAN, with Löwdin's projections of the states", "program": "our DFT code", "known_error": "In our tests on 61 crystals, our DFT code and VASP agreed within 0.05 eV on a centre and 1 point on a share nine times in ten, but another choice of orbitals often changes a share by 10 to 60% of itself, and typically moves a centre by 0.1 eV, or by 0.3 for an early metal's d and 0.7 for a metal's p."}, "notes": ["Our DFT code projects the states on free atoms' orbitals, made orthogonal by Löwdin's method, and our own script averages over energy, so counts and shares are approximate.", "A shell's centre is the mean energy of the middle 80% of its filled states, over all its element's atoms, and its marks are the means around their 10% and 90% points. Its count includes its share of the bonds, so a formally empty shell has one too.", "Energies are from the Fermi level, and states are counted down to −12 eV, or −17 for La 5d, Sn 5s and Sn 5p. A shell may have gaps between its marks, so its centre is a mean and needn't be a level. Weight in a distant band can pull a mark far out, and the centre too.", "Densities of states are of both spins, and are converged to about 5%, except beside narrow peaks and in dips. Those at the Fermi level are averaged over about 0.1 eV, so beside a steep edge they take in its tail.", "The rest of the states lies in shells that aren't named, such as most elements' outer s, or in no orbital, as between the atoms. Most metals' empty p shells aren't projected on, so their neighbours' counts and shares take in part of that weight.", "The d shell of La is wide enough to take in part of the neighbours' states, so its weight in the filled states and at the Fermi level can be too high.", "The f shell of La is empty in the free atom, so its count is mixed in from other states, and its weight in the filled states and at the Fermi level depends much on the projection.", "These states are calculated without spin–orbit coupling, which would split Sn 5p."], "caution": "The crystal's structure or ground state is in some doubt; see the notes after the results.", "structure": {"cell": {"a": 4.617, "b": 4.587, "c": 11.653, "beta": 91.05}, "sites": [["La", "2e", 0.2389, 0.25, 0.2592], ["Ag", "2e", 0.2799, 0.25, 0.8609], ["Ag", "2e", 0.743, 0.25, 0.5006], ["Sn", "2e", 0.2495, 0.25, 0.6333], ["Sn", "2e", 0.7722, 0.25, -0.0004]], "relaxed_in": "r²SCAN", "starting_structure": "a calculated one from the Open Quantum Materials Database"}, "values": {"filled_shells": {"La 5d": {"electrons_per_atom": 2.1, "centre_eV": -2.04, "lower_mark_eV": -6.6, "upper_mark_eV": -0.3}, "La 4f": {"electrons_per_atom": 0.2, "centre_eV": -1.32, "lower_mark_eV": -4.9, "upper_mark_eV": -0.1}, "Ag 4d": {"electrons_per_atom": 9.8, "centre_eV": -5.26, "lower_mark_eV": -6.0, "upper_mark_eV": -4.2}, "Sn 5s": {"electrons_per_atom": 1.5, "centre_eV": -7.49, "lower_mark_eV": -9.5, "upper_mark_eV": -2.6}, "Sn 5p": {"electrons_per_atom": 3.0, "centre_eV": -2.69, "lower_mark_eV": -6.1, "upper_mark_eV": -0.6}}, "states_at_the_fermi_level_per_eV_per_atom": 0.41, "mean_states_per_eV_per_atom_in_ranges_from_the_fermi_level": {"−1.5 to 0 eV": 0.52, "−0.3 to 0 eV": 0.44, "0 to 0.3 eV": 0.37, "0 to 1.5 eV": 0.47}, "shares_at_the_fermi_level_percent": {"Sn 5p": 43, "La 5d": 32, "Ag 4d": 8, "La 4f": 6, "Sn 5s": 4, "the rest": 7}, "states_at_the_fermi_level_per_eV_per_atom_of_its_element": {"La 5d": 0.66, "La 4f": 0.12, "Ag 4d": 0.079, "Sn 5s": 0.045, "Sn 5p": 0.45}}, "ground_state": {"method": "r²SCAN", "program": "our DFT code", "energy_above_hull_meV_per_atom": 25, "magnetic_order": "none"}, "notes_on_the_results": {"notes": ["Within 1.5 eV of the Fermi level the density of states, per eV and atom and averaged over about 0.1 eV, is highest (2.48) at the upper end of that range. Within 1.5 eV of the Fermi level it is lowest (0.069) at +0.65 eV.", "The remaining notes are on the crystal's structure and ground state.", "Another structure of this formula, one built by analogy with a form of LaAg₂Ge₂, in space group I4/mmm, lies 25 meV per atom below the crystal."]}, "run_times": {"this_property": ["Our DFT code, r²SCAN single point with density of states (10 atoms, 192 k-points, 1,176-point k-mesh for the density of states): 75 s on 16 vCPUs (Intel Xeon)."]}}